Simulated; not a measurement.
{"formula": "Lu4Ir7Ge6", "space_group": "Im-3m", "property": "electron–phonon coupling and superconductivity", "method": {"name": "Harmonic phonons and their coupling to the electrons by linear response in PBEsol, with spin–orbit coupling, and then the isotropic Eliashberg equations, with an assumed μ* of 0.13, the conventional value (arXiv:cond-mat/9604124), which we take at the phonons' root mean square energy", "program": "dft", "known_error": "In our tests on 11 heavy superconductors it gave 0.4 to 3.4 times the measured transition temperatures, and typically 0.8 times."}, "notes": ["The mesh of phonons stands for a supercell 14 Å wide. The electrons' smearing of 0.4 eV, with which the phonons were calculated, can hide a weak charge-density wave. For the sums over the Fermi surface, the phonons and their coupling were interpolated onto a much denser mesh.", "A transition temperature of zero means that none was found down to 0.1 K.", "It's in PBEsol since we don't run r²SCAN's linear response with spin–orbit coupling."], "caution": "Some of these results are doubtful; see the notes after them.", "values": {"electron_phonon_coupling_lambda": 0.25, "lambda_by_the_element_that_moves": {"Lu": 0.07, "Ir": 0.11, "Ge": 0.07}, "three_lowest_branches_share_of_lambda_percent": 6, "most_strongly_coupled_share_of_the_zone_that_gives_half_of_lambda_percent": 46, "superconducting_temperature_K": 0.0, "superconducting_temperature_at_other_mu_star_K": {"0.10": 0, "0.16": 0}, "superconducting_temperature_anisotropic_K": 0.0, "sommerfeld_coefficient_with_phonon_enhancement_mJ_per_K2_per_mol_of_formula_units": 19, "states_of_both_spins_at_fermi_level_per_eV_per_atom": 0.37, "plasma_energy_eV": 2.5, "root_mean_square_fermi_speed_1e6_m_per_s": 0.33, "coupling_weighted_logarithmic_mean_phonon_energy_meV": 15, "coupling_weighted_root_mean_square_phonon_energy_meV": 18, "lambda_times_mean_square_phonon_energy_meV2": 80, "phonon_energy_below_which_half_of_lambda_lies_meV": 16, "highest_phonon_energy_meV": 33}, "structure": {"cell": {"a": 8.272}, "sites": [["Lu", "8c", 0.25, 0.25, 0.25], ["Ir", "2a", 0, 0, 0], ["Ir", "12d", 0.25, 0, 0.5], ["Ge", "12e", 0.3166, 0, 0]], "relaxed_in": "r²SCAN", "starting_structure": "a calculated one from the Open Quantum Materials Database"}, "ground_state": {"method": "r²SCAN", "program": "dft", "energy_above_hull_meV_per_atom": 0, "magnetic_order": "none"}, "notes_on_the_results": {"notes": ["The values aren't for the structure given, but for the one to which it relaxes again in PBEsol without spin–orbit coupling, where its volume is 1.6% smaller.", "With an eighth of the points on the mesh for the Fermi surface, λ comes out within 1%. The full mesh's density of states is within 3% of the converged one. The phonons' own mesh wasn't refined."]}, "run_times": {"this_property": ["PBEsol single point, 2 runs (17 atoms): 10 s (32 k-points) and 13 s (7×7×7 k-mesh) on 4 vCPUs (Intel Xeon).", "PBEsol relaxation (17 atoms, 6×6×6 k-mesh, 5 steps): 27 s on 4 vCPUs (Intel Xeon).", "PBEsol+SOC DFPT electron–phonon coupling with its ground state, Boltzmann resistivity and Eliashberg equations (17 atoms, 4×4×4 k-mesh, 2×2×2 q-mesh, 12×12×12 fine k- and q-mesh): 98 min on 60 vCPUs (AMD EPYC).", "Together these used 98 vCPU-hours."]}}